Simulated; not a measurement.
{"formula": "C16H8F3NS3", "space_group": "P-1", "property": "Bader charges", "method": {"name": "r²SCAN+rVV10, with Bader's analysis of the density", "program": "our DFT code", "known_error": "In our tests on over 100 crystals, our DFT code's and VASP's mean charges of an element differed by 0.01 e in the median, and by about 0.3 e at most, in perchlorates, where our DFT code's match a calculation with all the electrons."}, "notes": ["Sites are numbered by element in the order of the structure's list, and are given only where an element's atoms differ by 0.05 e or more.", "A Bader charge is not an oxidation state: in a salt it's usually smaller, and in an alloy it also counts how the atoms share the space.", "Our own script averages the atoms' charges, and gives any maximum of the density on a bond between two like atoms of a non-metal or metalloid to those atoms."], "caution": "The crystal's structure or ground state is in some doubt; see the notes after the results.", "structure": {"cell": {"a": 4.154, "b": 12.86, "c": 13.436, "alpha": 78, "beta": 88.62, "gamma": 87.47}, "sites": [["C", "2i", 0.0008, 0.277, 0.455], ["C", "2i", 0.0106, 0.2903, 0.9293], ["C", "2i", 0.0766, 0.364, 0.8405], ["C", "2i", 0.0766, 0.3824, 0.452], ["C", "2i", 0.106, 0.1838, 0.9384], ["C", "2i", 0.1119, 0.2281, 0.3762], ["C", "2i", 0.1625, 0.6733, 0.9843], ["C", "2i", 0.1905, 0.7783, 0.46], ["C", "2i", 0.2404, 0.3311, 0.7608], ["C", "2i", 0.2546, 0.4383, 0.3714], ["C", "2i", 0.2769, 0.1516, 0.859], ["C", "2i", 0.2914, 0.2839, 0.2959], ["C", "2i", 0.3485, 0.2253, 0.7687], ["C", "2i", 0.3621, 0.3893, 0.2928], ["C", "2i", 0.4803, 0.8068, 0.3167], ["C", "2i", 0.4822, 0.9081, 0.3365], ["H", "2i", -0.0031, 0.4466, 0.8333], ["H", "2i", -0.0068, 0.4185, 0.5142], ["H", "2i", 0.0475, 0.1258, 1.0065], ["H", "2i", 0.056, 0.1463, 0.3768], ["H", "2i", 0.2839, 0.3872, 0.6902], ["H", "2i", 0.3088, 0.5204, 0.37], ["H", "2i", 0.3758, 0.2452, 0.2354], ["H", "2i", 0.5029, 0.4325, 0.2297], ["N", "2i", 0.3151, 0.7356, 0.387], ["S", "2i", 0.2708, 0.913, 0.4468], ["S", "2i", 0.3254, 0.9848, 0.7383], ["S", "2i", 0.432, 0.0186, 0.8772], ["F", "2i", 0.0385, 0.3612, 0.0783], ["F", "2i", 0.3266, 0.7524, 0.925], ["F", "2i", 0.3735, 0.5922, 0.0172]], "relaxed_in": "r²SCAN+rVV10", "starting_structure": "a measured one from the Crystallography Open Database"}, "values": {"mean_charges_e": {"C": 0.14, "H": 0.07, "N": -1.25, "S": 0.15, "F": -0.68}, "charges_of_unlike_sites_e": {"C1": 0.01, "C2": 0.0, "C3": 0.0, "C4": -0.02, "C5": 0.01, "C6": -0.04, "C7": 1.84, "C8": 0.51, "C9": 0.0, "C10": -0.04, "C11": -0.15, "C12": -0.01, "C13": 0.03, "C14": -0.03, "C15": 0.54, "C16": -0.38, "H1": 0.09, "H2": 0.07, "H3": 0.1, "H4": 0.04, "H5": 0.08, "H6": 0.06, "H7": 0.07, "H8": 0.05, "S1": 0.25, "S2": 0.14, "S3": 0.07}, "mean_basin_volumes_Å3": {"C": 10.0, "H": 6.5, "N": 15.2, "S": 24.9, "F": 15.2}}, "ground_state": {"method": "r²SCAN+rVV10", "program": "our DFT code", "energy_above_hull_meV_per_atom": 270, "magnetic_order": "none"}, "notes_on_the_results": {"notes": ["The remaining notes are on the crystal's structure and ground state.", "In our tests on crystals of molecules, so narrow a gap in r²SCAN+rVV10 was typically 25 to 40% narrower than HSE06's, which may itself be too narrow."]}, "run_times": {"this_property": ["Our DFT code, r²SCAN+rVV10 single point with Bader charges (62 atoms, 64 k-points): 63 s on 16 vCPUs (Intel Xeon)."]}}